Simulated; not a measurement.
{"formula": "URh2Si2", "space_group": "I4/mmm", "property": "relaxed structure and formation energy", "method": {"name": "r²SCAN", "program": "dft", "known_error": "On compounds of Pa to Cm in our tests, with or without rVV10, it missed over 50 measured formation enthalpies by 0.07 to 0.08 eV per atom and 147 volumes by 2.2% on average."}, "notes": ["A learned potential took the relaxation's first steps, and DFT finished it. No distortion of lower symmetry was looked for, except any that an order of spins or orbitals brings, so the crystal may be unstable against one.", "The values with spin–orbit coupling rest on a further run, with no atom moved and the spins started along c. All the others leave it out. With Pa to Cm we haven't tested the coupling's effect on the formation energy, which can differ much between functionals.", "The hull is built from a list of measured and predicted phases of these elements, in the same method. Most of those were relaxed by a learned potential and then loosely by DFT, which in a few left the potential's cell as it was.", "In our tests the cohesive energies of 22 transition metals missed by 0.4 eV per atom on average, and a compound carries its elements' errors in proportion.", "In our tests the cohesive energies of Th to Cm missed by up to 1 eV per atom.", "The states at the Fermi level are averaged over about 0.1 eV.", "The formation energy is relative to α-U, fcc Rh and diamond Si.", "A partly filled 5f shell has several states in r²SCAN, and a calculation can end in one that is up to 0.1 eV per atom above the lowest, with another gap and another ranking of the magnetic orders. In our tests, r²SCAN's volumes for metals with moments on uranium ran from 4% too small to 7% too large.", "The moments on uranium are the spins alone, without the orbital moment, which opposes the spin and is usually as large or larger. The real moments on uranium, and their order, may be quite different, and in many such metals they vanish.", "Uranium has no stable isotope, so this crystal is radioactive.", "DFT can miss strong correlation in the 5f bands of uranium, so the real states at the Fermi level may be quite different.", "r²SCAN can give a metal moments that are too large, or that the real one lacks, and can choose the wrong order."], "caution": "Some of these results are doubtful; see the notes after them.", "values": {"formation_energy_eV_per_atom": -0.978, "energy_above_hull_meV_per_atom": 0, "cohesive_energy_eV_per_atom": 6.11, "band_gap_eV": 0.0, "states_at_fermi_level_per_eV_per_atom": 0.57, "unenhanced_sommerfeld_coefficient_mJ_per_K2_per_mol_of_atoms": 1.34, "density_g_per_cm3": 10.11, "volume_Å3_per_atom": 16.43, "magnetic_order": "antiferromagnetic", "kind_of_order_is_decided_in_this_method": true, "net_moment_μB_per_formula_unit": 0.0, "formation_energy_with_spin_orbit_eV_per_atom": -0.984, "band_gap_with_spin_orbit_eV": 0.0, "states_at_fermi_level_with_spin_orbit_per_eV_per_atom": 0.61, "dimensions_of_bonding": 3, "is_polar": false, "nearest_neighbours_Å": {"Si–Si": 2.4, "Rh–Si": 2.41, "U–Si": 3.11}, "neighbours": {"U": "8 Si at 3.11 Å and 8 Rh at 3.22 Å", "Rh": "4 Si at 2.41 Å, 4 Rh at 2.87 Å and 4 U at 3.22 Å", "Si": "1 Si at 2.40 Å, 4 Rh at 2.41 Å and 4 U at 3.11 Å"}, "lowest_mixture_of_other_formulas": [{"formula": "URhSi2", "space_group": "Pnma", "share_of_atoms": 0.471, "formation_energy_eV_per_atom": -0.802, "structure_is_from": "OQMD"}, {"formula": "URh6Si4", "space_group": "P-6m2", "share_of_atoms": 0.388, "formation_energy_eV_per_atom": -0.961, "structure_is_from": "Alexandria"}, {"formula": "U2Rh3Si", "space_group": "P6_3/mmc", "share_of_atoms": 0.141, "formation_energy_eV_per_atom": -0.837, "structure_is_by_analogy": true}], "energy_above_that_mixture_meV_per_atom": -110}, "measured": ["Measured at an unlisted temperature: a = 4.010 Å and c = 10.000 Å (Kawarazaki et al., Journal of the Physical Society of Japan 63, 716, 1994; COD 1540217). The relaxed volume is 2.1% larger. In the measured cell, the relaxed fractional coordinates put every atom within 0.04 Å of its measured place.", "The measured magnetic order is antiferromagnetic, in ferromagnetic sheets that alternate along c, at 4.2 K, by neutron diffraction, on a polycrystal (Ptasiewicz-Bak, Journal of Physics F: Metal Physics, 1981).", "The measured ordered moment of its U atoms is 1.96 μB, at 4.2 K, by neutron diffraction, on a polycrystal (Ptasiewicz-Bak, Journal of Physics F: Metal Physics, 1981). In U the orbital moment opposes the spin and is often the larger, so the measured moment can't be compared with a calculated spin, and any nearness of the two is chance.", "The measured Néel temperature is 137 K, by neutron diffraction, on a polycrystal (Ptasiewicz-Bak, Journal of Physics F: Metal Physics, 1981).", "A real order can be non-collinear, or repeat over a longer distance than any of the few arrangements that are calculated.", "An ordered moment that is measured by neutrons includes the orbital part, and in an antiferromagnet is lowered by zero-point fluctuations of the spins, while a calculated one is the spin within a sphere.", "Measured: volume 16.10 Å³/atom (diffraction)."], "structure": {"cell": {"a": 4.057, "c": 9.979}, "sites": [["U", "2a", 0, 0, 0], ["Rh", "4d", 0, 0.5, 0.25], ["Si", "4e", 0, 0, 0.3796]], "relaxed_in": "r²SCAN", "before_relaxation": {"source": "a measured one from the Crystallography Open Database", "space_group": "I4/mmm", "cell": {"a": 4.01, "c": 10}, "sites": [["U", "2a", 0, 0, 0], ["Rh", "4d", 0, 0.5, 0.25], ["Si", "4e", 0, 0, 0.383]]}}, "notes_on_the_results": {"notes": ["Learned potentials relaxed some other structures of this formula and put them higher, and DFT didn't calculate them, so one may still be lower. The nearest is in space group P4/nmm, and is estimated to lie about 45 meV per atom higher.", "The relaxed crystal is itself among the listed phases, one from the Materials Project, and the Materials Project or the COD lists a sample in its space group."]}, "run_times": {"relaxation_and_ground_state": ["r²SCAN single point, 6 runs: from 8 s (5 atoms, 512 k-points, light settings) to 49 s (5 atoms, 1,125 k-points, spin-polarised) on 4 vCPUs (AMD EPYC), summing to 2.4 min.", "r²SCAN single point, 2 runs (10 atoms, spin-polarised): 19 s (256 k-points, light settings) and 32 s (576 k-points) on 16 vCPUs (AMD EPYC).", "r²SCAN relaxation (5 atoms, 512 k-points, spin-polarised, 6 steps): 74 s on 4 vCPUs (AMD EPYC).", "r²SCAN relaxation (10 atoms, 256 k-points, spin-polarised, 6 steps): 49 s on 16 vCPUs (AMD EPYC).", "r²SCAN single point with band energies (10 atoms, 576 k-points, bands at 148 k-points, spin-polarised): 53 s on 16 vCPUs (AMD EPYC).", "r²SCAN single point with density of states (10 atoms, 147 k-points, 1,176-point k-mesh for the density of states, spin-polarised): 18 s on 16 vCPUs (AMD EPYC).", "r²SCAN+SOC single point with density of states (10 atoms, 147 k-points, 1,176-point k-mesh for the density of states): 86 s on 16 vCPUs (AMD EPYC).", "Together these used 83 vCPU-minutes."]}}